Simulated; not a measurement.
{"defect": "O in place of N", "passivant": "H", "place": "3.9 Å into the GaN from interface 1, the Ga face, (0001), of GaN under Si₃N₄", "stack": "Si₃N₄ on the polar faces of GaN", "series": ["H beside an impurity on one N site of GaN (at N104) in a stack of Si₃N₄ on the polar faces of GaN, by the impurity", "H beside O on the N site of GaN in a stack of Si₃N₄ on the polar faces of GaN, by its depth at interface 1, the Ga face, (0001), of GaN under Si₃N₄"], "model": "The clean cell has 292 atoms and is 11.5 × 11.5 Å in the plane. It repeats 12 Å of GaN and 11 Å of amorphous Si₃N₄, with no vacuum. In the plane the GaN has r²SCAN's lattice constant (a = 3.184 Å). The film is one small network of about 3.0 g/cm³, which stands in for the glass. 10% of its atoms are H, which its band edges and permittivity leave out. Interface 1 has 13 Ga–N bonds to the film. Interface 2 has seven N–Si bonds to the film, with three threefold N atoms left unbonded to it. Both faces' bonding was chosen by counting electrons, to fill every bond and to offset the crystal's polarisation. In r²SCAN the highest filled level, which lies mostly on N in the film, is 0.4 eV over the channel's valence edge. The cell has one twofold N atom, five fourfold N atoms and one fivefold Si atom. The cell is one of 48 networks that were annealed by switching bonds under a model of springs, with 21 H atoms on chosen sorts of site. The learned potential PET-MAD relaxed the lowest, and r²SCAN chose among eight for a low energy, a clean gap, a small field in the channel and a usual density. The cell was aged until 47 anneals and pushes with PET-MAD proposed nothing that r²SCAN put 0.01 eV lower. r²SCAN then relaxed its atoms and its period. A real interface has many local structures, and this is only one.", "method": "Plane-wave PAW DFT in our DFT code, with waves that fade out about a cutoff of 510 eV and end at 561, the one k-point (¼, ¼, ¼) and 0.01 eV of Gaussian smearing. The meta-GGA r²SCAN and the screened hybrid HSE06 each relaxed all the atoms, at a fixed lattice. The learned potential PET-MAD, which knows no charge, relaxed 52 starts of the bare defect and 144 with the passivant, and proposed their forms. Rough neutral single points, and then the relaxed states' orbitals, suggested which charges could be stable with the Fermi level between about 0.0 and 3.5 eV on HSE06's scale below. No charge past ±4 was tried, nor past ±2 in a cell that differs from the clean one only by an O atom or an added H. r²SCAN relaxed the likeliest forms, and any that were built by rule, with the charge +1 or 0 when bare and +2, +1 or 0 with the passivant. In each charge that the bare defect or the passivated one held, it also relaxed any new form among the lowest two that another learned potential found from those forms and 32 or more distortions. For the bare and the passivated defect that search had two rounds, whose starts and forms are counted together, repeats included. The second had more and other distortions, and handed up to twice as many forms to r²SCAN. HSE06 relaxed the lowest of them, and further starts. Each charge's lowest state was then solved again with a free spin and a search for lower electronic states. A charge counts only if it stays at the defect, and its periodic images are removed by this study's own solution of Komsa and Pasquarello's model for layered dielectrics. The single points are only of the charges that HSE06 holds. So small a cell can't show a shallow level. A layer's band edges are calculated apart, in the same functional on a k-mesh, and lined up by the potential at its inner atoms. They are the bulk material's, and lack a thin layer's confinement, though a monolayer's are those of the lone sheet. A crystal's have r²SCAN's shift from spin–orbit coupling, which nothing else has, and a glass's lie in the tails of its bands. No energy has vibrations or temperature.", "known_errors": "Against 10 measured activation energies of H₂'s reaction with dangling bonds and of the H's loss, with zero-point terms, HSE06 was 0.35 eV off on average (16% of their size). That missed our marks, but beat predicting no change between like cases. The others' mean misses were: HISS 0.36 eV (17%), r²SCAN 0.39 eV (18%). At the Si and Ge of a channel, its barriers counted from H₂ in the gas were on average 0.33 eV too low (21%), and its energies to free an H atom 0.48 eV too high (18%). Some of the measured barriers count from H₂ dissolved in the oxide, which could move that first error by 0.1 eV (6%) either way. Those are all in Si, SiGe, SiC or SiO₂, and no other material's, passivant's or step's energy was checked. r²SCAN's anharmonic X–H stretches were on average 2.6% from 12 measured ones, some of them on free surfaces. That failed our check, as it did no better between like cases than predicting no change. Against 10 measured levels of dangling bonds at Si and SiC under SiO₂, HSE06 was 0.58 eV off on average (28% of the gap). That failed our check, as it did no better between like cases than predicting no change. On Si its +1/0 levels were on average 0.31 eV too low (28%), and its 0/−1 levels 0.13 eV too high (12%). On SiC those of a C adatom over a second-layer C, which may not be the measured centre, were 2.01 eV too high (62%). On the hollow site, which was tried afterwards, its +1/0 level was 0.43 eV too low (13%), and its 0/−1 level 0.92 eV too high (28%). Against 46 measured levels of main-group defects in bulk crystals, placed in the middle of such stacks' channels, HSE06 gave a value for 43, and was 0.13 eV off on average (7% of the gap). That missed our marks, but beat predicting no change between like cases. Against 24 measured levels of transition metals placed likewise, HSE06 was 0.18 eV off on average (13% of the gap). That passed our check. Against 9 measured levels in insulators, which are less surely assigned, HSE06 gave a value for 7, and was 0.54 eV off on average (8% of the insulator's calculated gap), mostly too low. That missed our marks, but beat predicting no change between like cases. Against 36 measured valence offsets at insulators, HSE06 was 0.73 eV off on average (36% of their size), mostly too low. That missed our marks, but beat predicting no change between like cases. HSE06's isotropic hyperfine couplings were a median of 22% from 9 measured ones. That missed our marks, but beat predicting no change between like cases. This stack's HSE06 barrier for holes from amorphous Si₃N₄ into GaN, at its (0001) face, is 0.10 eV (23%) over the median of 4 laboratories' measurements, which span 1.6 eV. This stack's HSE06 barrier for holes from GaN into amorphous Si₃N₄, at its (000-1) face, is 0.51 eV (11% of the latter layer's calculated gap) under the median of 2 laboratories' measurements. At the nitride's K centre (a dangling bond on Si with three N behind it), HSE06 had the neutral's spin on that Si, as measured, at 6 of 6 sites, and the measured negative U at 2 of 6 sites (with no value at 1). The mean of its two levels was 1.22 eV too low (27% of the gap). This is no independent check. A 4×4 k-mesh moved r²SCAN's formation energies of seven defects by up to 0.03 eV (about 1%) in a stack on Si that is 12 Å wide, and a Si vacancy's by 0.18 eV (about 5%) in one of 11 Å. The search for forms had one round unless the method says two, and it can miss a lower one, above all in a glass. After one round, a harder search put some charge over 0.1 eV lower in r²SCAN in 18 of 70 random defects, by 0.55 eV on average (19% of those formation energies) and up to 1.3. After two, a third round did so in 8 of 50 others, by 0.47 eV on average (23% of those formation energies) and up to 1.0. A state with fewer than two unpaired electrons had our DFT code's light search for lower electronic states, and its standard one lowered none of 180 such states. In 139 defects, VASP's r²SCAN levels on the same structures differed by 0.02 eV on average (0.8% of the first layer's HSE06 gap). In 73 cases drawn at random, a wider search from another seed found a passivated form over 0.1 eV lower in r²SCAN for 21, by up to 3.44 eV (74% of its binding energy). In 69 cases, VASP's r²SCAN binding energy on the same structures differed by 0.03 eV on average (0.5%).", "notes": ["The lone interstitial: In HSE06's charge +1 it brings the new bonds N5–Ga50 and N65–H293.", "In HSE06 the valence band of amorphous Si₃N₄ reaches into the gap of GaN, to 0.56 eV, so a level or a Fermi level under that lies in that band.", "Bare: None of the other charges that were tried gave HSE06 a deep level in that range. This cell can't show a shallow level."], "conventions": "Edges, levels and orbitals count from each functional's own valence edge of GaN, where that layer comes nearest to the bare defect, though a lone interstitial inside that layer counts from the edge at its own place. A built-in field makes that edge vary with depth, which moves any energy that changes the charge. A binding energy is what it takes to remove the passivant, and a reaction energy is negative where passivation gives energy off. An energy at an edge or at mid-gap has the Fermi level there in GaN, and each defect in its lowest held charge. Atoms keep their numbers in the clean stack, added ones follow those, and z runs across the layers. Each near atom is at its periodic image nearest the defect, so a bond may cross the cell's edge. An IAO charge is an atom's charge in our DFT code's intrinsic atomic orbitals.", "band_edges_eV": {"HSE06": {"GaN": {"valence": 0.0, "conduction": 3.21}, "amorphous Si₃N₄": {"valence": 0.56, "conduction": 5.0}}, "HISS": {"GaN": {"valence": 0.0, "conduction": 4.06}, "amorphous Si₃N₄": {"valence": 0.45, "conduction": 5.73}}, "TASK": {"GaN": {"valence": 0.0, "conduction": 3.11}, "amorphous Si₃N₄": {"valence": 0.64, "conduction": 5.15}}, "r²SCAN": {"GaN": {"valence": 0.0, "conduction": 2.36}, "amorphous Si₃N₄": {"valence": 0.61, "conduction": 4.16}}, "G₀W₀ from HSE06, in the bulk crystal, on HSE06's scale, with no like correction to the defect's levels": {"known_error": "G₀W₀'s edges aren't shown to be better than the hybrids'. It has no vertex terms or vibrations, its gap of Si is 1.41 eV, or 26% over the 1.12 measured at room temperature, and a start from r²SCAN made seven crystals' gaps 6 to 15% narrower.", "GaN": {"valence": -0.8, "conduction": 3.11}}}, "binding_energy_eV": {"against a free H atom": {"at the valence edge": {"HSE06": 2.84, "HISS": 3.26, "r²SCAN": 2.3}, "at mid-gap": {"HSE06": 1.24, "HISS": 1.23, "r²SCAN": 1.11}, "at the conduction edge": {"HSE06": 1.8, "HISS": 2.29, "r²SCAN": 1.61}}, "against interstitial H, as found at one place 4.9 Å into the GaN": {"at the valence edge, where HSE06 gives that the charge +1": {"HSE06": -0.87, "r²SCAN": -0.84}, "at mid-gap, where HSE06 gives that the charge +1": {"HSE06": -0.87, "r²SCAN": -0.84}, "at the conduction edge, where HSE06 gives that the charge +1": {"HSE06": 1.3, "r²SCAN": 0.84}}}, "reaction_energy_at_mid-gap_eV": {"exchanging atoms with H₂ molecules": {"HSE06": 1.03, "HISS": 1.03, "r²SCAN": 1.22}}, "effect on the gap of GaN": {"bare, it has the charge +1 across the gap, as a fixed charge or an ionised donor; with the passivant, it has a deep level in the gap": ["HSE06", "HISS", "TASK", "r²SCAN"]}, "lowest_held_charges_as_the_Fermi_level_rises_through_that_gap": {"bare": {"HSE06": ["+1"], "HISS": ["+1"], "TASK": ["+1"], "r²SCAN": ["+1"]}, "passivated": {"HSE06": ["+2", "0"], "HISS": ["+2", "0"], "TASK": ["+2", "0"], "r²SCAN": ["+2", "0"]}}, "charge_transition_levels_eV": {"bare": "No deep level was found.", "passivated": {"+2/0": {"HSE06": 2.13, "HISS": 2.51, "TASK": 1.69, "r²SCAN": 1.53}}}, "agreement_of_the_functionals": {"spread_of_the_binding_energy_at_mid-gap": "0.13 eV, or 10% of HSE06's binding energy", "all_give_the_reaction_with_the_elements_one_sign": true}, "bare_at_mid-gap_in_HSE06": [{"charge": "+1", "net_spin_moment_mu_B": 0, "atoms": [{"atom": "O293", "bonds_angstrom": {"Ga108": 2.016, "Ga118": 2.016, "Ga89": 2.029, "Ga120": 2.095}, "bond_angles_degrees": [106.7, 107.3, 109.5, 109.9, 110.3, 113.1], "iao_charge": -0.7}], "new_bonds_angstrom": {"Ga89–O293": 2.03, "Ga108–O293": 2.02, "Ga118–O293": 2.02, "Ga120–O293": 2.09}, "largest_move_of_a_host_atom_angstrom": {"within 5 Å": 0.11, "beyond": 0.03}, "included_correction_for_periodic_images_eV": 0.11}], "passivated_in_HSE06": [{"charge": "+2", "net_spin_moment_mu_B": 0, "atoms": [{"atom": "O293", "bonds_angstrom": {"Ga108": 2.025, "Ga89": 2.026, "Ga118": 2.031, "Ga120": 2.091}, "bond_angles_degrees": [106.4, 107.0, 107.2, 109.5, 109.8, 116.7], "iao_charge": -0.7}, {"atom": "H294", "bonds_angstrom": {"N97": 1.008}, "iao_charge": 0.25}, {"atom": "Ga82", "bonds_angstrom": {"N61": 1.874, "N66": 1.883, "N75": 1.896, "N37": 2.308}, "bond_angles_degrees": [91.8, 92.4, 93.2, 119.3, 119.3, 120.9], "iao_charge": 0.86, "iao_charge_in_the_clean_stack": 0.86}, {"atom": "N97", "bonds_angstrom": {"H294": 1.008, "Ga120": 1.914, "Ga111": 1.956, "Ga106": 1.972}, "bond_angles_degrees": [103.3, 104.3, 107.5, 109.6, 113.4, 117.5], "iao_charge": -0.79, "iao_charge_in_the_clean_stack": -0.85}], "new_bonds_angstrom": {"N37–Ga82": 2.31, "Ga89–O293": 2.03, "N97–H294": 1.01, "Ga108–O293": 2.02, "Ga118–O293": 2.03, "Ga120–O293": 2.09}, "broken_bonds_angstrom": {"Ga82–N97": 3.05}, "largest_move_of_a_host_atom_angstrom": {"within 5 Å": 0.8, "beyond": 0.13}, "included_correction_for_periodic_images_eV": 0.37, "near_atoms_angstrom": {"O293": [0.03, 0.06, -0.36], "Ga118": [-1.83, -0.52, 0.23], "Ga108": [1.39, -1.29, 0.25], "Ga120": [0.41, 1.91, 0.53], "Ga89": [0.02, 0.02, -2.39], "N133": [-1.72, -0.46, 2.11], "N123": [1.33, -1.2, 2.14], "Ga149": [0.01, 0.04, 2.86], "N135": [0.45, 1.9, 2.47], "N97": [2.19, 2.29, -0.05], "N105": [-0.87, 3.04, -0.33], "N101": [-2.19, -2.28, -0.42], "N103": [0.9, -3.04, -0.38], "H294": [2.11, 2.32, -1.05], "N73": [-1.74, -0.5, -2.94], "N63": [1.33, -1.26, -2.94], "N75": [0.4, 1.78, -3.02], "Ga115": [-0.88, -3.56, 0.22], "Ga111": [3.58, 0.98, 0.38], "Ga88": [0.89, -3.07, -2.33], "Ga86": [-2.2, -2.31, -2.36], "Ga82": [2.22, 2.31, -3.1], "N66": [3.56, 0.99, -3.0], "Ga106": [2.68, 4.13, 0.45], "N61": [2.65, 4.13, -3.03], "N37": [2.21, 2.27, -5.4]}}, {"charge": "0", "net_spin_moment_mu_B": 0, "atoms": [{"atom": "O293", "bonds_angstrom": {"Ga89": 1.847, "Ga108": 1.894, "Ga118": 1.898}, "bond_angles_degrees": [117.0, 121.1, 121.8], "iao_charge": -0.76}, {"atom": "H294", "bonds_angstrom": {"Ga120": 1.523}, "iao_charge": -0.15}], "new_bonds_angstrom": {"Ga89–O293": 1.85, "Ga108–O293": 1.89, "Ga118–O293": 1.9, "Ga120–H294": 1.52}, "largest_move_of_a_host_atom_angstrom": {"within 5 Å": 0.35, "beyond": 0.09}, "included_correction_for_periodic_images_eV": 0.0}], "hydrogen's_vibrations_in_r²SCAN": {"charge": "+2", "stretches_with_only_that_bond's_atoms_moving_per_cm": [{"bond": "N97–H294", "length_angstrom": 1.012, "with_H": {"harmonic": 3529, "anharmonic_fundamental": 3385}, "with_D": {"harmonic": 2579, "anharmonic_fundamental": 2501}}], "harmonic_modes_of_its_H_with_all_other_atoms_held_per_cm": [663, 733, 3428], "their_zero_point_energy_eV": {"H": 0.299, "D": 0.212}}, "higher_forms_with_the_passivant": {"charge +2": {"r²SCAN": [{"eV_higher": 0.23, "net_spin_moment_mu_B": 0, "new_bonds_angstrom": {"Ga89–O293": 2.03, "Ga108–O293": 2.02, "Ga118–O293": 1.98, "Ga120–O293": 2.1, "N133–H294": 1.02, "Ga146–H294": 1.91}, "broken_bonds_angstrom": {"N133–Ga146": 2.57}}, {"eV_higher": 0.42, "net_spin_moment_mu_B": 0, "new_bonds_angstrom": {"Ga89–O293": 2.05, "N97–H294": 1.02, "Ga106–H294": 1.88, "Ga108–O293": 2.01, "Ga118–O293": 2.02, "Ga120–O293": 2.07}, "broken_bonds_angstrom": {"N97–Ga106": 2.75}}, {"eV_higher": 0.46, "net_spin_moment_mu_B": 0, "new_bonds_angstrom": {"Ga89–O293": 2.05, "N96–H294": 1.03, "Ga108–O293": 2.0, "Ga118–O293": 2.02, "Ga120–O293": 2.12}}, {"eV_higher": 0.57, "net_spin_moment_mu_B": 0, "new_bonds_angstrom": {"N75–H294": 1.03, "Ga89–O293": 2.02, "Ga108–O293": 2.02, "Ga118–O293": 2.02, "Ga120–O293": 2.18}}]}, "charge 0": {"r²SCAN": [{"eV_higher": 1.23, "net_spin_moment_mu_B": 0, "new_bonds_angstrom": {"Ga89–O293": 1.92, "N97–H294": 1.01, "Ga106–Ga120": 2.39, "Ga108–O293": 1.93, "Ga118–O293": 1.9, "H160–Si201": 1.77}, "broken_bonds_angstrom": {"N97–Ga106": 2.92}}]}}, "charges_tried_and_not_held_with_the_passivant": {"HSE06": {"+1": "the charge or a change of bonds went elsewhere in the stack"}, "r²SCAN": {"+1": "an electron lay in the stack's own empty states, wholly or in part"}}, "run_times": ["r²SCAN relaxation in our DFT code, 19 runs (292 to 293 atoms): 60 to 903 s each on 16 vCPUs (AMD EPYC, Intel Xeon).", "search of the defect's forms with the learned potential PET-MAD, 6 runs (292 to 293 atoms): 239 to 988 s each on 16 vCPUs (AMD EPYC, Intel Xeon).", "r²SCAN single point with a search for lower states in our DFT code, 4 runs (292 to 293 atoms): 124 to 408 s each on 16 vCPUs (AMD EPYC, Intel Xeon).", "r²SCAN rough single points on the proposed forms in our DFT code, 18 runs (292 to 293 atoms): 105 to 339 s each on 16 vCPUs (AMD EPYC, AMD EPYC 9755, AMD EPYC 9R45, Intel Xeon, Intel Xeon 6975P-C).", "r²SCAN relaxation in our DFT code, 32 runs (292 to 293 atoms): 12 to 25 s each on one H100.", "relaxations with a learned potential, and not DFT, 13 runs (292 to 293 atoms): 6 to 24 s each on one shared H100.", "r²SCAN single point with a search for lower states in our DFT code, 3 runs (292 to 293 atoms): 12 to 16 s each on one H100.", "HSE06 relaxation in our DFT code (292 atoms): 520 s on 16 vCPUs (AMD EPYC).", "HSE06 single point with a search for lower states in our DFT code (292 atoms): 599 s on 32 vCPUs (AMD EPYC).", "HSE06 relaxation in our DFT code, 11 runs (292 to 293 atoms): 17 to 76 s each on one H100.", "HSE06 single point with a search for lower states in our DFT code, 6 runs (292 to 293 atoms): 39 to 43 s each on one H100.", "HISS single point with a search for lower states in our DFT code, 3 runs (292 to 293 atoms): 52 to 68 s each on one H100.", "HISS single point with a search for lower states in our DFT code (292 atoms): 620 s on 32 vCPUs (AMD EPYC).", "TASK single point with a search for lower states in our DFT code, 3 runs (292 to 293 atoms): 14 to 17 s each on one H100.", "TASK single point with a search for lower states in our DFT code (292 atoms): 135 s on 16 vCPUs (AMD EPYC).", "r²SCAN displacements of hydrogen in our DFT code (293 atoms): 876 s on 16 vCPUs (Intel Xeon 6975P-C)."]}